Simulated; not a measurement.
{"formula": "Rb2In2B2P4O16(OH)2", "space_group": "P-1", "property": "dielectric response", "method": {"name": "r²SCAN perturbation theory, at 0 K", "program": "dft"}, "notes": ["Harmonic stretches of bonds to H lie several per cent above the real ones.", "Any group that turns in the real crystal, and would add to the static permittivity, is held here in one orientation.", "The indices and the reflectance, at normal incidence, hold well below the gap and above the vibrations, and the polarisability is by Clausius and Mossotti's relation. A single permittivity is a mean over directions, and the single index and the reflectance follow from the mean electronic permittivity. The principal indices are listed lowest first, and the birefringence is their spread.", "Tensors have x along a and y in the plane of a and b, and a Born tensor is that of the atom at its site's listed position, with a row for each direction of the field. An element's sites are numbered in the structure's order.", "The listed frequencies are harmonic, at Γ and transverse, with each degenerate set given once. Stability away from Γ wasn't calculated.", "The remaining notes are on the crystal's structure and ground state.", "The gap in r²SCAN is typically 20 to 30% too narrow, by our tests."], "values": {"static_permittivity": 6.0, "electronic_permittivity": 2.59, "ionic_permittivity": 3.41, "refractive_index": 1.61, "principal_refractive_indices": [1.602, 1.611, 1.617], "birefringence": 0.016, "reflectance_below_the_gap": 0.055, "electronic_polarisability_Å3_per_formula_unit": 30.9, "static_permittivity_tensor": [[5.65, -0.06, 0.18], [-0.06, 6.24, -0.34], [0.18, -0.34, 6.12]], "electronic_permittivity_tensor": [[2.59, -0.02, 0], [-0.02, 2.59, 0], [0, 0, 2.59]], "born_charges_e": [{"site": "Rb", "mean": 1.26, "tensor": [[1.29, 0.02, 0.01], [0.01, 1.26, 0.13], [0.01, 0.11, 1.24]]}, {"site": "In", "mean": 3.45, "tensor": [[3.8, -0.12, 0], [0.08, 3.21, -0.28], [0.12, -0.32, 3.34]]}, {"site": "H", "mean": 0.51, "tensor": [[0.39, -0.01, 0.05], [-0.03, 0.5, 0.16], [-0.04, 0.22, 0.64]]}, {"site": "B", "mean": 2.64, "tensor": [[2.03, -0.27, -0.07], [0.11, 2.98, -0.01], [-0.06, 0.25, 2.91]]}, {"site": "P1", "mean": 3.49, "tensor": [[3.44, 0.42, 0.45], [-0.24, 3.5, 0.24], [-0.2, -0.32, 3.53]]}, {"site": "P2", "mean": 3.56, "tensor": [[3.61, -0.02, -0.48], [-0.21, 3.65, -0.53], [-0.06, -0.07, 3.42]]}, {"site": "O1", "mean": -1.72, "tensor": [[-2.24, 0.53, -0.35], [0.65, -1.58, -0.01], [-0.26, 0.01, -1.35]]}, {"site": "O2", "mean": -1.69, "tensor": [[-2.24, -0.54, 0.54], [-0.58, -1.5, 0.31], [0.48, 0.22, -1.33]]}, {"site": "O3", "mean": -1.38, "tensor": [[-1.22, 0.31, -0.38], [0.35, -1.16, 0.2], [-0.39, 0.1, -1.75]]}, {"site": "O4", "mean": -1.72, "tensor": [[-1.23, -0.09, -0.06], [-0.07, -1.45, 0.41], [0.04, 0.71, -2.48]]}, {"site": "O5", "mean": -1.76, "tensor": [[-1.11, -0.03, 0.23], [-0.11, -2.82, 0.72], [0.26, 0.54, -1.34]]}, {"site": "O6", "mean": -1.62, "tensor": [[-1.31, 0.32, 0.57], [0.27, -1.34, -0.5], [0.57, -0.67, -2.2]]}, {"site": "O7", "mean": -1.64, "tensor": [[-1.93, -0.85, -0.11], [-0.74, -1.89, -0.1], [-0.02, 0.01, -1.11]]}, {"site": "O8", "mean": -1.74, "tensor": [[-1.21, 0.07, -0.02], [0.09, -1.89, -0.94], [0.05, -0.9, -2.12]]}, {"site": "O9", "mean": -1.65, "tensor": [[-2.07, 0.28, -0.4], [0.41, -1.48, 0.2], [-0.5, 0.1, -1.4]]}], "infrared_active_frequencies_cm-1": [90, 94, 108, 118, 148, 157, 170, 185, 189, 207, 235, 273, 295, 300, 337, 342, 378, 396, 421, 442, 473, 512, 530, 538, 551, 589, 612, 627, 698, 843, 885, 966, 974, 1026, 1033, 1066, 1086, 1121, 1143, 1174, 1256, 3668], "permittivity_that_each_adds": [0.13, 0.34, 0.11, 0.03, 0.08, 0.04, 0.43, 0.09, 0.33, 0.08, 0.25, 0.11, 0.07, 0.04, 0.07, 0.02, 0.01, 0.03, 0.04, 0.04, 0.06, 0.05, 0.09, 0.02, 0.05, 0.06, 0.01, 0.01, 0.01, 0.05, 0.03, 0.15, 0.07, 0.07, 0.1, 0.02, 0.12, 0.03, 0.02, 0.01, 0.03, 0.0], "other_optical_frequencies_cm-1": [59, 75, 87, 91, 100, 111, 130, 142, 150, 168, 181, 193, 217, 244, 253, 274, 312, 338, 352, 363, 412, 415, 443, 466, 500, 515, 544, 565, 596, 613, 633, 676, 869, 904, 951, 1001, 1014, 1027, 1051, 1077, 1106, 1129, 1160, 1256, 3668], "highest_polar_longitudinal_frequency_cm-1": 3675}, "structure": {"cell": {"a": 5.342, "b": 8.405, "c": 8.461, "alpha": 87.72, "beta": 80.11, "gamma": 86.92}, "sites": [["Rb", "2i", 0.2232, 0.3288, 0.1173], ["In", "2i", 0.2192, 0.8116, 0.2055], ["H", "2i", 0.0961, 0.8771, 0.5284], ["B", "2i", 0.3912, 0.7278, 0.5632], ["P", "2i", 0.284, 0.9345, 0.8092], ["P", "2i", 0.3087, 0.4186, 0.6943], ["O", "2i", 0.0363, 0.9844, 0.7453], ["O", "2i", 0.0633, 0.3602, 0.7906], ["O", "2i", 0.2197, 0.808, 0.4628], ["O", "2i", 0.2248, 0.818, 0.9532], ["O", "2i", 0.2508, 0.5979, 0.6566], ["O", "2i", 0.3729, 0.3304, 0.5334], ["O", "2i", 0.4264, 0.075, 0.8469], ["O", "2i", 0.4617, 0.841, 0.6728], ["O", "2i", 0.4697, 0.5991, 0.2132]], "relaxed_in": "r²SCAN", "starting_structure": "a measured one from the Crystallography Open Database"}, "ground_state": {"method": "r²SCAN", "program": "dft", "energy_above_hull_meV_per_atom": 0, "magnetic_order": "none"}, "notes_on_the_results": {"notes": ["Of the 3.41 that the ions add to the mean permittivity, 0.43 comes from the vibration at 170 cm⁻¹ (kinetic energy 64% O and 29% In), 0.34 from that at 94 cm⁻¹ (71% Rb and 20% O) and 0.33 from that at 189 cm⁻¹ (63% O, 24% In and 11% P). The lowest vibration that adds 0.1 or more is at 90 cm⁻¹ (76% Rb and 11% In), and adds 0.13. The polar vibrations' mean frequency, weighted by what each adds and taken over inverse squares, is 175 cm⁻¹.", "The lowest optical vibration's kinetic energy is 35% Rb, 30% O and 26% In, and the highest one's 94% H.", "The structure's symmetry forbids piezoelectricity."], "on_the_method": {"known_error": "In our tests against measurements, in r²SCAN, electronic permittivities of main-group and closed-shell compounds were typically 4% too high (65 crystals), and static ones under 20 were 4% off (85, mostly measured at room temperature), but no tested crystal was molecular or hydrogen-bonded."}}, "run_times": {"this_property": ["r²SCAN DFPT Γ-point phonons, permittivity and Born charges with their ground state (30 atoms, 32 k-points, further k-points of its own for the field's response): 84 s on 16 vCPUs (AMD EPYC)."]}}